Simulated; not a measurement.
{"material": "HfRh on Ge(111)", "family": "metallic compounds on silicon and germanium", "design": {"semiconductor": "Ge", "face": "(111)", "contact": "HfRh"}, "name": "HfRh on Ge(111)", "semiconductor": "Ge", "semiconductor_face": "(111)", "contact": "HfRh", "contact_structure": "relaxed from COD 1522742", "contact_space_group": "Pm-3m", "spin": "none, so any magnetic order is left out", "terminating_element": null, "segregated_element": null, "method": "Periodic cells of alternating semiconductor and contact, each with two interfaces and its own orientation of the contact, which takes the strain. The learned potential PET-MAD chose each cell's endings and arrangement. Our DFT code then relaxed all but the semiconductor's middle in r²SCAN (PAW, 480 eV). A barrier joins r²SCAN's Fermi level to the bulk's HSE06 band edges through the electrostatic potential in that middle, with spin–orbit coupling in the valence edge. It and the interface energy are means of the cell's two interfaces. The interface energy is against the bulk semiconductor and the strained contact, whose strain energy is the learned potential's, at the chemical potentials given, which are in the middle of any range that is left free, and against the pure element for any added atoms. That with no reservoir has each cell at the potentials that favour it least, of those that the two crystals allow. A relaxation has settled once its forces are under 0.12 eV/Å and the next step promises under 0.03 eV, or once they are under 0.35 eV/Å and two steps have gained under 0.03 eV.", "check_against_measurements": {"summary": "This method failed its comparison with measurements on such contacts. Against published barriers of 12 compound contacts on Si and Ge, half of them sputtered nitrides and most with one reading, it was 0.30 eV off (root mean square). The difference between two contacts was 0.36 eV off, which is worse than the 0.26 eV of predicting none, and had the right sign in only 7 of 18 pairs that differ by 0.2 eV or more. Three of the nitrides, including the worst miss, had an amorphous layer at the interface, which the calculation lacks, but it fails without them too. SiGe and interface energies are unchecked. So these values are this method's, and aren't known to be a real contact's.", "properties": {}}, "known_limit": "In the comparison with measurements, six of the seven contacts on Ge whose electron barriers were calculated under 0.35 eV measure 0.49 to 0.60 eV. So a low calculated electron barrier on Ge, or a high one for holes, is probably not a real contact's.", "notes": ["every interface is clean and at 0 K; the search lets the outer 3 to 4 Å of each crystal mix, which for a reactive metal can take up most or all of the contact, as that may be only 11 Å thick", "the search is short and can miss the lowest arrangement, and the barriers have no image lowering or band bending", "the k-mesh is shifted to leave out the zone's centre, so states at a band's very edge aren't sampled; a negative barrier means that the Fermi level lies in the band, and its size is rough", "VASP supplied the band edges' small steps from the k-mesh to the true extrema, and the spin–orbit shift"], "caution": "Some of these results are doubtful; see the notes after them.", "electron_barrier_eV": 0.69, "hole_barrier_eV": -0.03, "hse06_band_gap_eV": 0.65, "interface_energy_J_per_m2": 0.27, "interface_energy_with_no_reservoir_J_per_m2": 0.83, "values_are": "means over the cells", "cells_without_a_result": 0, "barrier_standard_error_eV": 0.1, "barrier_standard_error_is": "from the 0.14 eV by which such a contact's cells usually scatter", "chemical_potentials_against_the_elements_eV": {"Ge": 0.0, "Hf": -0.87, "Rh": -0.87}, "cells": [{"contact_face": "(111)", "contact_strains_percent": [0.7, 0.7], "area_angstrom2": 55.8, "formula": "Ge57Hf18Rh22", "electron_barrier_eV": 0.66, "hole_barrier_eV": -0.01, "interface_energy_J_per_m2": 0.34, "rough_electron_barriers_at_the_semiconductors_upper_and_lower_faces_from_the_field_in_its_middle_eV": [0.81, 0.52], "k_mesh": [4, 4, 1], "largest_force_eV_per_angstrom": 0.072, "relaxation_settled": true, "thickest_mixed_layer_angstrom": 0.0, "contact_atoms": 40, "contact_atoms_over_3.6_angstrom_from_the_semiconductors": 22, "structure_from_the_learned_potential": {"lattice_angstrom": [[8.027, 0.0, 0.0], [-4.013, 6.951, 0.0], [4.957, -1.641, 35.646]], "species": ["Hf", "Hf", "Hf", "Rh", "Rh", "Rh", "Hf", "Hf", "Hf", "Rh", "Rh", "Rh", "Ge", "Rh", "Ge", "Ge", "Ge", "Ge", "Ge", "Ge", "Ge", "Ge", "Ge", "Ge", "Ge", "Ge", "Ge", "Ge", "Ge", "Ge", "Ge", "Ge", "Ge", "Ge", "Ge", "Ge", "Ge", "Ge", "Ge", "Ge", "Ge", "Ge", "Ge", "Ge", "Ge", "Ge", "Ge", "Ge", "Ge", "Ge", "Ge", "Ge", "Ge", "Ge", "Ge", "Ge", "Ge", "Ge", "Ge", "Ge", "Ge", "Ge", "Ge", "Ge", "Ge", "Ge", "Ge", "Ge", "Ge", "Ge", "Rh", "Rh", "Rh", "Hf", "Hf", "Hf", "Rh", "Rh", "Rh", "Hf", "Hf", "Hf", "Rh", "Rh", "Rh", "Hf", "Hf", "Hf", "Rh", "Rh", "Rh", "Hf", "Hf", "Hf", "Rh", "Rh", "Rh"], "cartesian_positions_angstrom": [[-0.7, 1.671, -15.817], [3.352, 4.017, -15.694], [-0.659, 6.333, -15.626], [1.955, 1.71, -15.102], [-1.974, 3.982, -14.923], [2.019, 6.359, -14.758], [0.779, 3.842, -13.703], [-3.268, 6.449, -13.662], [4.58, 1.682, -13.645], [-0.788, 1.814, -13.251], [3.59, 4.075, -13.122], [-0.467, 6.087, -12.991], [-1.99, 4.186, -12.392], [2.004, 1.557, -12.336], [2.078, 6.05, -12.141], [2.009, 3.608, -11.116], [0.013, 0.58, -11.065], [3.879, 0.705, -11.013], [6.032, 2.193, -10.911], [6.037, 3.368, -8.668], [2.052, 3.552, -8.652], [3.979, 0.03, -8.625], [0.033, 0.04, -8.623], [-0.011, 4.629, -7.846], [4.081, 4.65, -7.828], [2.013, 1.227, -7.782], [6.019, 1.103, -7.731], [2.007, 1.158, -5.325], [0.0, 4.634, -5.325], [6.02, 1.158, -5.325], [4.013, 4.634, -5.325], [4.013, 2.317, -4.506], [2.007, 5.793, -4.506], [0.0, 2.317, -4.506], [-2.007, 5.793, -4.506], [4.013, 2.317, -2.048], [2.007, 5.793, -2.048], [0.0, 2.317, -2.048], [-2.007, 5.793, -2.048], [-2.007, 3.476, -1.229], [-4.013, 6.951, -1.229], [2.007, 3.476, -1.229], [0.0, 6.951, -1.229], [6.02, 3.476, 1.229], [4.013, 6.951, 1.229], [2.007, 3.476, 1.229], [0.0, 6.951, 1.229], [0.0, 4.634, 2.048], [2.007, 1.158, 2.048], [4.013, 4.634, 2.048], [6.02, 1.158, 2.048], [0.0, 4.634, 4.506], [2.007, 1.158, 4.506], [4.013, 4.634, 4.506], [6.02, 1.158, 4.506], [2.007, 5.793, 5.325], [4.013, 2.317, 5.325], [-2.007, 5.793, 5.325], [0.0, 2.317, 5.325], [-0.004, 2.32, 7.794], [2.031, 5.871, 7.79], [3.933, 2.305, 7.791], [-1.958, 5.732, 7.79], [1.948, 3.57, 8.656], [0.105, 0.004, 8.655], [5.965, 3.384, 8.661], [4.009, 0.0, 8.712], [1.39, 4.515, 10.95], [1.208, 0.026, 10.946], [5.435, 2.429, 10.959], [-0.016, 6.942, 11.15], [4.019, 4.643, 11.832], [0.006, 2.329, 11.841], [2.749, 2.227, 12.199], [-1.28, 4.748, 12.203], [6.562, -0.0, 12.179], [1.372, 4.543, 13.548], [5.382, 2.443, 13.556], [1.241, -0.001, 13.541], [0.017, 2.316, 14.348], [4.029, 4.659, 14.357], [4.018, 0.016, 14.197], [-1.271, 4.735, 15.118], [6.53, 0.01, 15.003], [2.724, 2.239, 15.085], [5.466, 2.353, 16.196], [1.447, 4.667, 16.192], [1.432, 0.025, 16.195], [4.057, 0.023, 16.933], [0.261, 2.389, 17.234], [4.3, 4.681, 17.29], [-1.117, 4.669, 18.065], [6.869, 0.039, 17.94], [2.912, 2.382, 18.014], [5.626, 2.424, 19.085], [1.639, 4.637, 19.108], [1.591, 0.054, 19.071]]}, "structure_relaxed_in_r2scan": {"lattice_angstrom": [[8.027, 0.0, 0.0], [-4.013, 6.951, 0.0], [5.011, -1.574, 35.619]], "species": ["Hf", "Hf", "Hf", "Rh", "Rh", "Rh", "Hf", "Hf", "Hf", "Rh", "Rh", "Rh", "Ge", "Rh", "Ge", "Ge", "Ge", "Ge", "Ge", "Ge", "Ge", "Ge", "Ge", "Ge", "Ge", "Ge", "Ge", "Ge", "Ge", "Ge", "Ge", "Ge", "Ge", "Ge", "Ge", "Ge", "Ge", "Ge", "Ge", "Ge", "Ge", "Ge", "Ge", "Ge", "Ge", "Ge", "Ge", "Ge", "Ge", "Ge", "Ge", "Ge", "Ge", "Ge", "Ge", "Ge", "Ge", "Ge", "Ge", "Ge", "Ge", "Ge", "Ge", "Ge", "Ge", "Ge", "Ge", "Ge", "Ge", "Ge", "Rh", "Rh", "Rh", "Hf", "Hf", "Hf", "Rh", "Rh", "Rh", "Hf", "Hf", "Hf", "Rh", "Rh", "Rh", "Hf", "Hf", "Hf", "Rh", "Rh", "Rh", "Hf", "Hf", "Hf", "Rh", "Rh", "Rh"], "cartesian_positions_angstrom": [[-0.712, 1.649, -15.772], [3.34, 3.969, -15.679], [-0.667, 6.326, -15.626], [1.948, 1.695, -15.123], [-1.987, 4.015, -14.906], [2.034, 6.296, -14.768], [0.77, 3.793, -13.683], [-3.252, 6.454, -13.666], [4.542, 1.702, -13.616], [-0.85, 1.85, -13.227], [3.644, 4.093, -13.072], [-0.458, 6.092, -13.002], [-1.973, 4.179, -12.362], [1.929, 1.54, -12.318], [2.068, 6.045, -12.157], [2.105, 3.602, -11.104], [-0.074, 0.612, -11.051], [3.826, 0.725, -10.995], [5.96, 2.213, -10.867], [6.035, 3.331, -8.617], [2.081, 3.549, -8.638], [3.982, -0.003, -8.622], [0.041, 0.032, -8.624], [-0.01, 4.598, -7.851], [4.097, 4.65, -7.818], [2.021, 1.218, -7.784], [6.017, 1.064, -7.721], [2.007, 1.158, -5.325], [0.0, 4.634, -5.325], [6.02, 1.158, -5.325], [4.013, 4.634, -5.325], [4.013, 2.317, -4.506], [2.007, 5.793, -4.506], [0.0, 2.317, -4.506], [-2.007, 5.793, -4.506], [4.013, 2.317, -2.048], [2.007, 5.793, -2.048], [0.0, 2.317, -2.048], [-2.007, 5.793, -2.048], [-2.007, 3.476, -1.229], [-4.013, 6.951, -1.229], [2.007, 3.476, -1.229], [0.0, 6.951, -1.229], [6.02, 3.476, 1.229], [4.013, 6.951, 1.229], [2.007, 3.476, 1.229], [0.0, 6.951, 1.229], [0.0, 4.634, 2.048], [2.007, 1.158, 2.048], [4.013, 4.634, 2.048], [6.02, 1.158, 2.048], [0.0, 4.634, 4.506], [2.007, 1.158, 4.506], [4.013, 4.634, 4.506], [6.02, 1.158, 4.506], [2.007, 5.793, 5.325], [4.013, 2.317, 5.325], [-2.007, 5.793, 5.325], [0.0, 2.317, 5.325], [-0.0, 2.323, 7.802], [2.029, 5.872, 7.791], [3.932, 2.286, 7.796], [-1.958, 5.712, 7.789], [1.95, 3.573, 8.632], [0.111, 0.001, 8.616], [5.958, 3.369, 8.662], [3.996, -0.018, 8.705], [1.356, 4.468, 10.931], [1.133, 0.023, 10.944], [5.399, 2.416, 10.967], [-0.076, 6.906, 11.151], [3.968, 4.633, 11.836], [-0.036, 2.294, 11.87], [2.727, 2.204, 12.204], [-1.31, 4.738, 12.209], [6.503, -0.013, 12.179], [1.267, 4.588, 13.479], [5.342, 2.454, 13.542], [1.33, -0.013, 13.514], [0.008, 2.296, 14.369], [4.017, 4.695, 14.359], [4.012, 0.038, 14.244], [-1.27, 4.698, 15.17], [6.503, -0.003, 14.993], [2.713, 2.311, 15.108], [5.471, 2.374, 16.17], [1.47, 4.68, 16.158], [1.456, 0.051, 16.193], [4.099, -0.012, 17.014], [0.34, 2.445, 17.24], [4.366, 4.711, 17.288], [-1.082, 4.676, 18.067], [6.92, 0.079, 17.913], [2.939, 2.419, 18.008], [5.641, 2.415, 19.01], [1.67, 4.7, 19.034], [1.672, 0.088, 19.033]]}}, {"contact_face": "(100)", "contact_strains_percent": [6.8, 2.8], "area_angstrom2": 69.7, "formula": "Ge73Hf24Rh30", "electron_barrier_eV": 0.71, "hole_barrier_eV": -0.06, "interface_energy_J_per_m2": 0.21, "k_mesh": [4, 4, 1], "largest_force_eV_per_angstrom": 0.079, "relaxation_settled": true, "thickest_mixed_layer_angstrom": 0.1, "contact_atoms": 54, "contact_atoms_over_3.6_angstrom_from_the_semiconductors": 30, "structure_from_the_learned_potential": {"lattice_angstrom": [[0.0, 6.951, 0.0], [-10.033, -3.476, 0.0], [-2.589, -3.638, 36.93]], "species": ["Rh", "Rh", "Rh", "Rh", "Rh", "Rh", "Hf", "Hf", "Hf", "Hf", "Hf", "Hf", "Rh", "Rh", "Rh", "Rh", "Rh", "Ge", "Rh", "Ge", "Ge", "Ge", "Ge", "Ge", "Ge", "Ge", "Ge", "Ge", "Ge", "Ge", "Ge", "Ge", "Ge", "Ge", "Ge", "Ge", "Ge", "Ge", "Ge", "Ge", "Ge", "Ge", "Ge", "Ge", "Ge", "Ge", "Ge", "Ge", "Ge", "Ge", "Ge", "Ge", "Ge", "Ge", "Ge", "Ge", "Ge", "Ge", "Ge", "Ge", "Ge", "Ge", "Ge", "Ge", "Ge", "Ge", "Ge", "Ge", "Ge", "Ge", "Ge", "Ge", "Ge", "Ge", "Ge", "Ge", "Ge", "Ge", "Ge", "Ge", "Ge", "Ge", "Ge", "Ge", "Ge", "Ge", "Ge", "Ge", "Ge", "Ge", "Ge", "Rh", "Rh", "Rh", "Rh", "Rh", "Rh", "Hf", "Hf", "Hf", "Hf", "Hf", "Hf", "Rh", "Rh", "Rh", "Rh", "Rh", "Rh", "Hf", "Hf", "Hf", "Hf", "Hf", "Hf", "Rh", "Rh", "Rh", "Rh", "Rh", "Rh", "Hf", "Hf", "Hf", "Hf", "Hf", "Hf"], "cartesian_positions_angstrom": [[-1.067, 5.499, -15.649], [-7.269, -1.535, -15.463], [-4.057, 2.097, -15.495], [-4.201, 5.293, -15.43], [-7.653, 1.602, -15.328], [-0.986, 1.749, -15.428], [-5.968, 3.424, -13.979], [-9.109, -0.534, -13.863], [-2.756, 0.192, -13.834], [-2.332, 3.808, -13.832], [-9.607, 2.925, -13.658], [-5.934, -0.051, -13.449], [-4.153, 2.121, -12.474], [-7.496, 1.861, -12.421], [-1.084, 1.804, -12.468], [-4.373, 4.93, -12.398], [-7.786, -2.288, -12.374], [-10.1, 0.786, -11.775], [-1.744, 5.995, -11.706], [-3.961, 0.066, -11.156], [-5.95, 3.373, -11.098], [-7.834, -0.172, -11.092], [-2.566, 3.523, -11.018], [-9.735, -3.145, -10.985], [-4.018, 0.001, -8.674], [-6.002, 3.454, -8.63], [-7.989, -0.038, -8.626], [-2.072, 3.471, -8.606], [-9.995, 3.494, -8.575], [-10.031, 1.135, -7.835], [-6.005, 1.152, -7.788], [-4.039, 4.653, -7.775], [-2.019, 1.148, -7.796], [-7.984, -2.333, -7.759], [-8.027, -2.317, -5.325], [-4.013, 4.634, -5.325], [-6.02, 1.158, -5.325], [0.0, 4.634, -5.325], [-2.007, 1.158, -5.325], [-6.02, -1.158, -4.506], [-2.007, 5.793, -4.506], [-4.013, 2.317, -4.506], [-8.027, 2.317, -4.506], [0.0, 2.317, -4.506], [-6.02, -1.158, -2.048], [-2.007, 5.793, -2.048], [-4.013, 2.317, -2.048], [-8.027, 2.317, -2.048], [0.0, 2.317, -2.048], [-4.013, 0.0, -1.229], [0.0, 6.951, -1.229], [-2.007, 3.476, -1.229], [-6.02, 3.476, -1.229], [-8.027, 0.0, -1.229], [-4.013, 0.0, 1.229], [0.0, 6.951, 1.229], [-2.007, 3.476, 1.229], [-6.02, 3.476, 1.229], [-8.027, 0.0, 1.229], [-2.007, 1.158, 2.048], [-8.027, -2.317, 2.048], [0.0, 4.634, 2.048], [-4.013, 4.634, 2.048], [-6.02, 1.158, 2.048], [-2.007, 1.158, 4.506], [-8.027, -2.317, 4.506], [0.0, 4.634, 4.506], [-4.013, 4.634, 4.506], [-6.02, 1.158, 4.506], [0.0, 2.317, 5.325], [-6.02, -1.158, 5.325], [-8.027, 2.317, 5.325], [-2.007, 5.793, 5.325], [-4.013, 2.317, 5.325], [-6.051, -1.133, 7.845], [-8.023, 2.328, 7.77], [-10.041, -1.174, 7.754], [-2.018, 5.804, 7.771], [-8.103, 0.024, 8.611], [-6.043, 3.493, 8.735], [-10.039, 3.473, 8.628], [-1.946, 3.5, 8.615], [-3.992, 2.341, 7.847], [-3.998, 0.013, 8.743], [-7.205, 3.514, 11.009], [-8.5, 0.036, 11.042], [-2.834, 0.031, 11.019], [-4.992, -1.76, 11.069], [-1.552, 3.511, 11.047], [-10.059, -3.45, 11.125], [-5.04, 1.73, 11.069], [-7.046, 1.495, 12.434], [-7.031, -1.423, 12.404], [-10.045, 1.459, 12.519], [-2.997, 4.964, 12.456], [-10.042, -1.406, 12.519], [-3.008, 2.053, 12.414], [-5.07, 3.473, 13.505], [-4.977, -0.004, 13.492], [-8.413, 3.518, 13.67], [-1.642, 0.036, 13.675], [-8.391, 0.024, 14.136], [-1.647, 3.495, 14.173], [-6.711, 1.93, 15.342], [-3.373, 5.37, 15.36], [-10.045, 1.971, 15.489], [-6.579, -1.823, 15.278], [-10.06, -1.82, 15.526], [-3.499, 1.652, 15.265], [-8.429, 0.095, 17.049], [-1.658, 3.562, 17.179], [-4.952, 3.523, 16.722], [-8.342, 3.589, 16.925], [-1.768, 0.089, 16.901], [-5.129, 0.058, 16.707], [-6.66, -1.666, 18.347], [-10.153, -1.846, 18.581], [-3.428, 1.808, 18.317], [-6.726, 1.832, 18.406], [-10.065, 1.987, 18.507], [-3.414, 5.272, 18.447], [-8.454, 0.019, 19.932], [-1.696, 3.53, 20.215], [-5.131, 3.543, 19.893], [-8.37, 3.578, 20.165], [-1.819, 0.024, 20.071], [-5.096, 0.055, 19.892]]}, "structure_relaxed_in_r2scan": {"lattice_angstrom": [[0.0, 6.951, 0.0], [-10.033, -3.476, 0.0], [-2.656, -3.681, 36.956]], "species": ["Rh", "Rh", "Rh", "Rh", "Rh", "Rh", "Hf", "Hf", "Hf", "Hf", "Hf", "Hf", "Rh", "Rh", "Rh", "Rh", "Rh", "Ge", "Rh", "Ge", "Ge", "Ge", "Ge", "Ge", "Ge", "Ge", "Ge", "Ge", "Ge", "Ge", "Ge", "Ge", "Ge", "Ge", "Ge", "Ge", "Ge", "Ge", "Ge", "Ge", "Ge", "Ge", "Ge", "Ge", "Ge", "Ge", "Ge", "Ge", "Ge", "Ge", "Ge", "Ge", "Ge", "Ge", "Ge", "Ge", "Ge", "Ge", "Ge", "Ge", "Ge", "Ge", "Ge", "Ge", "Ge", "Ge", "Ge", "Ge", "Ge", "Ge", "Ge", "Ge", "Ge", "Ge", "Ge", "Ge", "Ge", "Ge", "Ge", "Ge", "Ge", "Ge", "Ge", "Ge", "Ge", "Ge", "Ge", "Ge", "Ge", "Ge", "Ge", "Rh", "Rh", "Rh", "Rh", "Rh", "Rh", "Hf", "Hf", "Hf", "Hf", "Hf", "Hf", "Rh", "Rh", "Rh", "Rh", "Rh", "Rh", "Hf", "Hf", "Hf", "Hf", "Hf", "Hf", "Rh", "Rh", "Rh", "Rh", "Rh", "Rh", "Hf", "Hf", "Hf", "Hf", "Hf", "Hf"], "cartesian_positions_angstrom": [[-1.004, 5.526, -15.647], [-7.155, -1.354, -15.6], [-4.101, 2.167, -15.493], [-4.115, 5.304, -15.474], [-7.614, 1.664, -15.38], [-0.917, 1.681, -15.422], [-6.131, 3.574, -13.954], [-8.96, -0.64, -13.845], [-2.722, 0.183, -13.818], [-2.227, 3.806, -13.788], [-9.678, 2.806, -13.543], [-5.842, 0.053, -13.468], [-4.125, 2.162, -12.564], [-7.498, 1.812, -12.48], [-0.989, 1.68, -12.494], [-4.357, 4.963, -12.462], [-8.054, -2.426, -12.105], [-10.152, 0.636, -11.778], [-1.772, 5.917, -11.692], [-3.944, 0.102, -11.19], [-5.97, 3.416, -11.148], [-7.861, -0.189, -11.077], [-2.635, 3.506, -11.022], [-9.933, -3.234, -10.82], [-4.03, 0.019, -8.695], [-6.008, 3.481, -8.669], [-8.011, -0.001, -8.616], [-2.09, 3.484, -8.609], [-10.01, 3.501, -8.431], [-10.052, 1.126, -7.815], [-6.01, 1.177, -7.799], [-4.051, 4.67, -7.781], [-2.052, 1.162, -7.781], [-7.972, -2.304, -7.758], [-8.027, -2.317, -5.325], [-4.013, 4.634, -5.325], [-6.02, 1.158, -5.325], [0.0, 4.634, -5.325], [-2.007, 1.158, -5.325], [-6.02, -1.158, -4.506], [-2.007, 5.793, -4.506], [-4.013, 2.317, -4.506], [-8.027, 2.317, -4.506], [0.0, 2.317, -4.506], [-6.02, -1.158, -2.048], [-2.007, 5.793, -2.048], [-4.013, 2.317, -2.048], [-8.027, 2.317, -2.048], [0.0, 2.317, -2.048], [-4.013, 0.0, -1.229], [0.0, 6.951, -1.229], [-2.007, 3.476, -1.229], [-6.02, 3.476, -1.229], [-8.027, 0.0, -1.229], [-4.013, 0.0, 1.229], [0.0, 6.951, 1.229], [-2.007, 3.476, 1.229], [-6.02, 3.476, 1.229], [-8.027, 0.0, 1.229], [-2.007, 1.158, 2.048], [-8.027, -2.317, 2.048], [0.0, 4.634, 2.048], [-4.013, 4.634, 2.048], [-6.02, 1.158, 2.048], [-2.007, 1.158, 4.506], [-8.027, -2.317, 4.506], [0.0, 4.634, 4.506], [-4.013, 4.634, 4.506], [-6.02, 1.158, 4.506], [0.0, 2.317, 5.325], [-6.02, -1.158, 5.325], [-8.027, 2.317, 5.325], [-2.007, 5.793, 5.325], [-4.013, 2.317, 5.325], [-6.032, -1.137, 7.837], [-8.053, 2.302, 7.758], [-10.043, -1.175, 7.75], [-1.998, 5.775, 7.757], [-8.087, -0.0, 8.62], [-6.088, 3.473, 8.655], [-10.04, 3.471, 8.607], [-1.96, 3.478, 8.632], [-4.013, 2.332, 7.845], [-3.952, -0.013, 8.679], [-7.105, 3.558, 10.992], [-8.477, 0.058, 11.055], [-2.874, 0.087, 11.013], [-4.974, -1.711, 11.155], [-1.591, 3.564, 11.075], [-10.095, -3.4, 11.099], [-5.018, 1.777, 11.194], [-7.047, 1.544, 12.49], [-6.996, -1.369, 12.476], [-10.046, 1.511, 12.468], [-3.006, 5.022, 12.546], [-10.045, -1.383, 12.509], [-3.007, 2.114, 12.516], [-5.075, 3.524, 13.632], [-4.959, 0.047, 13.613], [-8.415, 3.56, 13.673], [-1.633, 0.085, 13.708], [-8.458, 0.067, 14.084], [-1.559, 3.563, 14.174], [-6.645, 1.706, 15.43], [-3.383, 5.162, 15.468], [-9.985, 2.102, 15.448], [-6.615, -1.551, 15.401], [-10.088, -1.865, 15.543], [-3.405, 1.896, 15.411], [-8.446, 0.123, 16.999], [-1.594, 3.49, 17.202], [-5.055, 3.541, 16.841], [-8.319, 3.6, 16.943], [-1.738, 0.005, 16.95], [-4.97, 0.078, 16.845], [-6.687, -1.49, 18.399], [-10.161, -1.9, 18.565], [-3.404, 1.898, 18.406], [-6.699, 1.625, 18.447], [-9.978, 2.027, 18.427], [-3.369, 5.005, 18.526], [-8.472, 0.029, 19.96], [-1.655, 3.515, 20.327], [-5.198, 3.495, 19.951], [-8.364, 3.636, 20.139], [-1.824, -0.01, 20.101], [-5.061, -0.025, 19.995]]}}], "notes_on_the_results": {"notes": ["at hole barriers under 0.02 eV the Fermi level is inside r²SCAN's own valence band, whose holes may hold the barrier up", "the search could add or remove atoms at the chemical potentials given, as if from a reservoir, and the interface energy includes what that gained; had the two crystals been their only source, with pure elements left over, the same cells would give 0.83 J/m², or less if those elements reacted in turn"]}, "run_times": ["structure search with the learned potential PET-MAD, 2 runs (97 to 127 atoms): 450 to 756 s each on 16 vCPUs (AMD EPYC).", "r²SCAN relaxation in our DFT code, 2 runs (97 to 127 atoms): 143 to 324 s each on 16 vCPUs (AMD EPYC).", "r²SCAN single point in our DFT code (97 atoms): 525 s on 16 vCPUs (AMD EPYC).", "r²SCAN single point in our DFT code (127 atoms): 225 s on 16 vCPUs (AMD EPYC)."]}